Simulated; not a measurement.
{"formula": "Y3RhPd", "space_group": "P-1", "property": "relaxed structure and formation energy", "method": {"name": "r²SCAN", "program": "dft", "known_error": "On alloys and other crystals with few anions or none in our tests, it missed measured formation enthalpies by 0.05 eV per atom and volumes by 1.5% on average. Its competing phases and elements may have used any of our builds. Put on one zero, their energies agreed within 0.13 meV per atom in nine of ten, but about one magnetic run in fifty ended in another state."}, "notes": ["A learned potential took the relaxation's first steps, and DFT finished it. No distortion of lower symmetry was looked for, except any that an order of spins or orbitals brings, so the crystal may be unstable against one.", "The hull is built from a list of measured and predicted phases of these elements, in the same method. Most of those were relaxed by a learned potential and then loosely by DFT, which in a few left the potential's cell as it was.", "In our tests the cohesive energies of 22 transition metals missed by 0.4 eV per atom on average, and a compound carries its elements' errors in proportion.", "The states at the Fermi level are averaged over about 0.1 eV.", "A label such as Y1 counts that element's sites, in the structure's order.", "The formation energy is relative to hcp Y (ferromagnetic in r²SCAN, unlike the real metal; the moments lower that metal by about 40 meV per Y atom), fcc Rh and fcc Pd (ferromagnetic in r²SCAN, unlike the real metal; the moments lower that metal by about 10 meV per Pd atom).", "Our list of phases has no other structure of this formula, so none was compared."], "values": {"formation_energy_eV_per_atom": -0.724, "energy_above_hull_meV_per_atom": 45, "cohesive_energy_eV_per_atom": 5.1, "band_gap_eV": 0.0, "states_at_fermi_level_per_eV_per_atom": 0.71, "unenhanced_sommerfeld_coefficient_mJ_per_K2_per_mol_of_atoms": 1.68, "density_g_per_cm3": 6.57, "volume_Å3_per_atom": 24.08, "magnetic_order": "none", "dimensions_of_bonding": 3, "is_polar": false, "nearest_neighbours_Å": {"Y–Rh": 2.84, "Y–Pd": 2.87}, "neighbours": {"Y1": "3 Rh (1 at 2.84, 1 at 2.85 and 1 at 3.04 Å), 1 Pd at 2.87 Å and 9 Y at 3.41 to 3.86 Å", "Y2": "4 Pd at 2.90 to 3.05 Å, 2 Rh at 3.02 and 3.27 Å and 7 Y at 3.46 to 3.78 Å", "Y3": "3 Rh (1 at 2.89, 1 at 3.04 and 1 at 3.08 Å), 2 Pd at 2.90 and 2.91 Å and 9 Y at 3.43 to 3.86 Å", "Rh": "8 Y at 2.84 to 3.27 Å, 1 Pd at 3.03 Å and 1 Rh at 3.18 Å", "Pd": "7 Y at 2.87 to 3.05 Å, 1 Pd at 2.98 Å and 1 Rh at 3.03 Å"}, "lowest_mixture_of_other_formulas": [{"formula": "YPd", "space_group": "Cmcm", "share_of_atoms": 0.4, "formation_energy_eV_per_atom": -0.921, "structure_is_from": "the Materials Project"}, {"formula": "Y7Rh3", "space_group": "Pnma", "share_of_atoms": 0.333, "formation_energy_eV_per_atom": -0.613, "structure_is_by_analogy": true}, {"formula": "Y5Rh3", "space_group": "P4/ncc", "share_of_atoms": 0.267, "formation_energy_eV_per_atom": -0.737, "structure_is_by_analogy": true}], "energy_above_that_mixture_meV_per_atom": 45}, "structure": {"cell": {"a": 5.546, "b": 5.937, "c": 7.782, "alpha": 80.95, "beta": 77.74, "gamma": 75.31}, "sites": [["Y", "2i", 0.0566, 0.2032, 0.1096], ["Y", "2i", 0.213, 0.2007, 0.539], ["Y", "2i", 0.4301, 0.6324, 0.1906], ["Rh", "2i", 0.4287, 0.8969, 0.8454], ["Pd", "2i", 0.2795, 0.6883, 0.5641]], "relaxed_in": "r²SCAN", "before_relaxation": {"source": "a calculated one from the Alexandria database", "space_group": "P-1", "cell": {"a": 5.589, "b": 5.939, "c": 7.792, "alpha": 80.9, "beta": 77.7, "gamma": 75.51}, "sites": [["Y", "2i", 0.0578, 0.2057, 0.1063], ["Y", "2i", 0.2112, 0.2004, 0.5396], ["Y", "2i", 0.4256, 0.6334, 0.1903], ["Rh", "2i", 0.4298, 0.898, 0.8432], ["Pd", "2i", 0.2799, 0.6864, 0.5654]]}}, "notes_on_the_results": {"notes": ["No lower state came from starting with parallel or opposed spins."]}, "run_times": {"relaxation_and_ground_state": ["The learned potential PET-MAD, first guess at the structure, which DFT may not use (10 atoms): 14 s on 4 vCPUs (AMD EPYC).", "r²SCAN single point (10 atoms, 48 k-points, spin-polarised): 49 s on 4 vCPUs (AMD EPYC).", "r²SCAN single point, 11 runs: from 5 s (10 atoms, 144 k-points, light settings) to 59 s (20 atoms, 72 k-points, spin-polarised, light settings) on 16 vCPUs (AMD EPYC), summing to 4.1 min.", "r²SCAN relaxation (10 atoms, 168 k-points, 6 steps): 23 s on 16 vCPUs (AMD EPYC).", "r²SCAN single point with band energies (10 atoms, 196 k-points, bands at 474 k-points): 24 s on 16 vCPUs (AMD EPYC).", "Together these used 83 vCPU-minutes."]}}